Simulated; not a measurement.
{"formula": "BiTa7O19", "space_group": "P-6c2", "property": "point defect", "of": {"defect": "Nd on Bi's site"}, "method": {"name": "HSE06 supercell at one k-point, with the atoms held where r²SCAN left them after a search in PBEsol, and corrected for its size, with the 4f electrons of Nd held in the core, as many as Nd³⁺ has", "program": "VASP 6.6.1, with our DFT code for the band gap and the permittivities, and pydefect 0.10.1 for the correction", "known_error": "This sort of defect wasn't checked systematically, but donors' levels deeper than 0.1 eV were 0.3 eV from measured ones on average, and anion vacancies' 0.5 eV; any level at which the 4f shell of Nd gains or loses an electron is missing, and so is any charge that needs one."}, "notes": ["Charges from +2 to −2 were calculated, in a supercell of 162 atoms whose images lie 10.8 Å apart. There, at one mean-value k-point, away from Γ, VASP relaxed 17 defect structures with PBEsol, and then, with r²SCAN, the best at each charge that the defect held. A relaxation stops, often at its first step in the second functional, once it is predicted to gain under 4 meV more in the first or 8 meV in the second, and that gain is counted. One that runs out of steps may have up to 50 meV left. The size correction (after Kumagai and Oba) uses a static permittivity of 40 to 75 by axis.", "The 4f electrons of Nd are held in the core, so any band edge, level or trapping that they would bring is left out.", "An electron that might trap itself beside it wasn't sought. This Nd has no valence electron left to give once the defect's charge is 0, so at +2 the further holes are on the host's atoms. Only the nearest neighbours are listed, so longer bonds may be left out.", "In such a compound of Bi and Ta, HSE06's gap may be too wide as well as too narrow, and the levels' depths err with it.", "The remaining notes are on the crystal's structure and ground state.", "With spin–orbit coupling a gap in r²SCAN is usually too narrow, so it needn't be nearer the real one than the gap without."], "caution": "Some of these results are doubtful; see the notes after them.", "values": {"host_band_gap_eV": 4.42, "stable_charges": null, "transition_levels": [{"charges": "+2/0", "above_valence_band_eV": null, "below_conduction_band_eV": null}]}, "structure": {"cell": {"a": 6.226, "c": 20.055}, "sites": [["Bi", "2a", 0, 0, 0], ["Ta", "2c", "1/3", "2/3", 0], ["Ta", "12l", 0.0266, 0.3341, 0.1564], ["O", "4g", 0, 0, 0.134], ["O", "4h", "1/3", "2/3", 0.1669], ["O", "6k", 0.0437, 0.2922, 0.25], ["O", "12l", 0.0991, 0.3832, 0.0571], ["O", "12l", 0.4209, 0.0875, 0.6537]], "relaxed_in": "r²SCAN", "starting_structure": "a measured one from the Crystallography Open Database"}, "ground_state": {"method": "r²SCAN", "program": "our DFT code", "energy_above_hull_meV_per_atom": 0, "magnetic_order": "none"}, "notes_on_the_results": {"notes": ["VASP then ran HSE06 on three of the defect's structures and on the perfect cell, with the atoms held. Those are the states that were stable in r²SCAN or might become so, and the hybrid hasn't tested any other charge. The valence-band top is the perfect cell's highest level, moved by r²SCAN's step from its k-point to the true top, and the gap of 4.4 eV is HSE06's by our DFT code. These values leave out spin–orbit coupling, which narrows the ground state's gap by 0.31 eV.", "The study in r²SCAN has these doubts. A hole traps itself beside it by 0.59 eV, and in the perfect crystal by 0.62 eV, so the defect hardly binds it, and the energy and levels at a charge of +1 aren't counted. Whether a charge more positive than 0 is stable isn't known, since that turns on an energy that this method can't give. The hybrid ran only on its structures, so a level beside a charge of +1 isn't settled here either.", "As the Fermi level rises through the gap, the defect's charge seems to go from +2 to 0. (+2/0) isn't settled, and came out 0.54 eV above the valence-band top and 3.87 eV below the conduction-band bottom. It takes more than one electron at once (negative U), and there the charge +1 lies 0.14 eV higher. No negative state was found to be stable in the gap.", "Counting from the valence-band top, the study from r²SCAN's energies, in the same gap, has (+2/+1) unsettled at 0.06 eV; (+1/0) at 0.59 eV. That study's energy at a charge of +1 isn't plain r²SCAN's, whose self-interaction tends to spread a carrier. The trapped hole's energy is taken from its orbital, as calculated in the same structure without that carrier. Not all of that study's levels are settled.", "At a charge of 0, it has 8 O at 2.44 to 2.59 Å, where Bi had 8 O at 2.43 to 2.69 Å. At a charge of +2, it has 8 O at 2.33 to 2.79 Å, where Bi had 8 O at 2.43 to 2.69 Å, and lies 0.3 Å off the site, and one O atom has moved 1.0 Å off its site, and two O have formed a bond of 1.54 Å.", "At a charge of +2, HSE06 leaves a force of 1.1 eV/Å, net of any in the perfect cell, on an atom, so that state might gain up to some tenths of an eV by relaxing. With self-interaction taken out, the study in r²SCAN traps a hole 0.59 eV from the valence-band top, at a charge of +1. Methods can differ by half an eV or more on such a carrier, even on one structure.", "The remaining notes are on the crystal's structure and ground state.", "The ground state's band edges weren't searched for again with spin–orbit coupling, so its gap with that may be too wide.", "Without spin–orbit coupling, a wide gap in r²SCAN of an oxide of Bi is typically within about 10% of the measured edge of absorption."]}, "run_times": {"this_property": ["Our DFT code, r²SCAN single point (54 atoms, 32 k-points): 49 s on 4 vCPUs (AMD EPYC).", "Our DFT code, HSE06 single point with band energies (54 atoms, 9 k-points, bands at 1 k-point): 3.2 min on 16 vCPUs (AMD EPYC).", "Our DFT code, r²SCAN single point with band energies (54 atoms, 50 k-points, bands at 4 k-points): 45 s on 4 vCPUs (Intel Xeon 6975P-C).", "Our DFT code, r²SCAN DFPT Γ-point phonons, permittivity and Born charges with their ground state (54 atoms, 32 k-points, further k-points of its own for the field's response): 8.1 min on 16 vCPUs (AMD EPYC).", "pydefect, finite-size charge corrections, 20 runs: 2 to 5 s each on 4 vCPUs, summing to 63 s.", "Its runs, timed or not, include those on the perfect crystal, and the semilocal search for the defect's structures."]}}